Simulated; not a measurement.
{"formula": "BaRh2Si2", "space_group": "P2_1/c", "property": "surface energy and work function", "of": {"face": "(0 0 1)", "termination": "Si, with Rh at 0.10 Å and Si at 0.44 Å beneath it as cut"}, "method": {"name": "r²SCAN on a slab", "program": "dft", "known_error": "In our r²SCAN tests, work functions were 0.2 eV too low on average and up to 0.7 (37 faces of 16 crystals), and five elements' mean surface energies within 21% of measurement; compounds' are untested."}, "notes": ["The surface stress is rough: in our test on one face of a metal, it went from 0.8 to 1.9 N/m with the mesh and the thickness.", "The cut breaks 15.0 Ba–Si (3.40 to 3.71 Å), 7.5 Ba–Rh (3.21 to 3.50 Å), 7.5 Rh–Si (2.32 to 2.37 Å) and 3.8 Rh–Rh (2.92 Å) bonds per nm², for the two new faces together.", "The slab is bare and stoichiometric. A learned potential (PET-OMat) chose its cut and starting positions, from which r²SCAN relaxed it. A reconstruction may have been missed, and no other thickness was tried."], "caution": "The crystal's structure or ground state is in some doubt; see the notes after the results.", "values": {"surface_energy_J_per_m2": 1.37, "work_function_eV": 4.07, "tensile_surface_stress_averaged_over_directions_N_per_m": 0.2, "outer_atoms_move_out_from_slab_middle_A": {"Si": 0.03}}, "structure": {"cell": {"a": 7.927, "b": 6.72, "c": 7.679, "beta": 91.36}, "sites": [["Ba", "4e", 0.2358, 0.1152, 0.4953], ["Rh", "4e", 0.1391, 0.668, 0.6717], ["Rh", "4e", 0.3785, 0.6032, 0.386], ["Si", "4e", 0.0749, 0.5781, 0.3731], ["Si", "4e", 0.4358, 0.6507, 0.6847]], "relaxed_in": "r²SCAN", "starting_structure": "a calculated one from the Materials Project", "slab": {"atoms": 40, "thickness_A": 15.4, "surface_cell": {"a": 6.72, "b": 7.93, "gamma": 90.0}}}, "ground_state": {"method": "r²SCAN", "program": "dft", "energy_above_hull_meV_per_atom": 0, "magnetic_order": "none"}, "notes_on_the_results": {"notes": ["Another cut of this face gives 1.25 J/m².", "The remaining notes are on the crystal's structure and ground state.", "Learned potentials relaxed some other structures of this formula and put them higher, and DFT didn't calculate them, so one may still be lower."]}, "run_times": {"this_property": ["The learned potential PET-OMat, first guess at the structure, which DFT may not use (20 atoms): 10 s on 4 vCPUs (AMD EPYC).", "The learned potential PET-OMat, screening and relaxations of candidate slabs, 3 runs (at most 112 atoms): from 74 s (1 face) to 4.4 min (15 faces) on 16 vCPUs (AMD EPYC), summing to 7.0 min.", "r²SCAN relaxation in a fixed cell, 4 runs (40 atoms, cell with vacuum): from 55 s (30 k-points, 5 steps) to 79 s (30 k-points, 7 steps) on 16 vCPUs (AMD EPYC), summing to 4.6 min.", "r²SCAN single point, 7 runs: from 42 s (20 atoms, 567 k-points) to 81 s (20 atoms, 624 k-points) on 16 vCPUs (AMD EPYC), summing to 7.7 min.", "Together these used 5.2 vCPU-hours.", "These runs were for 4 cuts of its faces together."]}}